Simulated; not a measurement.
{"formula": "NaTl2NpCl6", "space_group": "C2/m", "property": "band gap", "method": {"name": "HSE06, without phonons or spin–orbit coupling", "program": "dft", "known_error": "We have no test on such magnets, and in our tests on four magnetic dioxides of actinides HSE06 missed the measured gap by 0.3 eV on average."}, "notes": ["Whether the gap is direct is judged in the zone of the magnetic cell, which is twice as large as the crystal's primitive cell and folds its bands.", "Spin–orbit coupling, which is left out, splits a partly filled f shell, and may change this gap markedly.", "The remaining notes are on the crystal's structure and ground state.", "A partly filled 5f shell has several states in r²SCAN, and a calculation can end in one that is up to 0.1 eV per atom above the lowest, with another gap and another ranking of the magnetic orders.", "The ground state's moments on neptunium are the spins alone, without the orbital moments that spin–orbit coupling brings. The real moments on neptunium, and their order, may be quite different, or they may vanish.", "r²SCAN puts the filled 5f levels of neptunium too high and the empty ones too low, so the real gap may be much wider than r²SCAN's, as it was by 1.5 to 2 eV in our tests of three dioxides.", "r²SCAN+rVV10 can choose the wrong magnetic order, or give one to a crystal that really has none."], "caution": "The crystal's structure or ground state is in some doubt; see the notes after the results.", "values": {"band_gap_eV": 3.02, "gap_type": "indirect", "least_direct_gap_eV": 3.06, "band_gap_with_spin_orbit_eV": null}, "structure": {"cell": {"a": 12.775, "b": 7.355, "c": 7.649, "beta": 125.16}, "sites": [["Na", "2a", 0, 0, 0], ["Tl", "4i", 0.259, 0, 0.7809], ["Np", "2d", 0, 0.5, 0.5], ["Cl", "4i", 0.2483, 0, 0.3493], ["Cl", "8j", 0.0604, 0.249, 0.8083]], "relaxed_in": "r²SCAN+rVV10", "starting_structure": "a calculated one from the Alexandria database"}, "ground_state": {"method": "r²SCAN+rVV10", "program": "dft", "energy_above_hull_meV_per_atom": 35, "band_gap_eV": 1.78, "band_gap_with_spin_orbit_eV": 1.24, "magnetic_order": "antiferromagnetic", "kind_of_order_is_decided_in_this_method": false}, "notes_on_the_results": {"notes": ["HSE06 with spin–orbit coupling isn't set up here for magnets. The change that the coupling makes in r²SCAN+rVV10 would leave a gap of 2.49 eV, but what it does to this partly filled shell there needn't hold in HSE06.", "The remaining notes are on the crystal's structure and ground state.", "The magnetic order is undecided, since the orders that were compared may have ended in different structures or states.", "Against the structure on which the magnetic orders were first compared, the lowest one's relaxation strains the crystal by up to 2.0% and shifts atoms by up to 0.07 Å."]}, "run_times": {"this_property": ["HSE06 single point with band energies, 2 runs (20 atoms, 18 k-points, bands at 8 k-points, spin-polarised): 15 min each on 32 vCPUs (Intel Xeon).", "PBEsol+U single point, with its SCF unconverged (20 atoms, 4 k-points, spin-polarised): 98 s on 4 vCPUs (Intel Xeon).", "PBEsol+U single point, 2 runs (20 atoms, 4 k-points, spin-polarised): 19 s to 8.4 min each on 4 vCPUs (Intel Xeon).", "PBEsol+U search for the lowest filling of the orbitals (20 atoms, 4 k-points, spin-polarised, light settings): 3.1 min on 4 vCPUs (Intel Xeon).", "Together these used 17 vCPU-hours."]}}